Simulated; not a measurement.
{"formula": "CaMgP", "space_group": "I4/mmm", "property": "electric field gradients and quadrupole couplings", "method": {"name": "r²SCAN", "program": "dft", "known_error": "In our tests on 74 crystals, 83 quadrupole couplings of various elements lay typically 10% from the measured ones, and within 25% four times in five, though small ones can be far off."}, "notes": ["The gradients are for atoms at rest. Vzz is the tensor's principal value of largest size. A coupling is the size of eQVzz/h, for the isotope's tabulated quadrupole moment Q (Stone, IAEA, INDC(NDS)-0833, 2021)."], "caution": "Some of these results are doubtful; see the notes after them.", "structure": {"cell": {"a": 4.127, "c": 14.946}, "sites": [["Ca", "4e", 0, 0, 0.1721], ["Mg", "4c", 0, 0.5, 0], ["P", "4e", 0, 0, 0.3714]], "relaxed_in": "r²SCAN", "starting_structure": "a calculated one from the Alexandria database"}, "values": {"sites": {"Ca": {"Vzz_1e21_V_per_m2": -0.15, "asymmetry": 0.0, "isotope": "43Ca", "quadrupole_coupling_size_MHz": 0.144, "highest_NQR_line_MHz": 0.031}, "Mg": {"Vzz_1e21_V_per_m2": -0.98, "asymmetry": 0.21, "Vzz_axis": "at right angles to c", "isotope": "25Mg", "quadrupole_coupling_size_MHz": 4.73, "highest_NQR_line_MHz": 1.41}, "P": {"Vzz_1e21_V_per_m2": 0.7, "asymmetry": 0.0}}}, "ground_state": {"method": "r²SCAN", "program": "dft", "energy_above_hull_meV_per_atom": 52, "magnetic_order": "none"}, "notes_on_the_results": {"notes": ["At Ca and P, a coarser mesh of k-points may change the gradient by up to a quarter, or by 0.04 × 10²¹ V/m² where it is small.", "The remaining notes are on the crystal's structure and ground state.", "The ground state's bands, in r²SCAN, touch or overlap only slightly, and that functional can close a real gap."]}, "run_times": {"this_property": ["r²SCAN single point with electric field gradients (6 atoms, 3,087 k-points): 5 s on 16 vCPUs (AMD EPYC).", "r²SCAN single point with electric field gradients (6 atoms, 1,728 k-points): 11 s on 4 vCPUs (AMD EPYC).", "Together these used 2.1 vCPU-minutes."]}}